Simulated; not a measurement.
{"formula": "MnTeI", "space_group": "Pmmn", "property": "electric field gradients and quadrupole couplings", "method": {"name": "r²SCAN+rVV10", "program": "dft", "known_error": "In our tests on 74 crystals, none a known magnet or with a U, 83 quadrupole couplings lay typically 10% from the measured ones, but small ones can be far off, and in four salts with nearly degenerate d orbitals Fe's Mössbauer splittings were mostly 1.6 to 3 times too large."}, "notes": ["The gradients are for atoms at rest. Vzz is the tensor's principal value of largest size. A coupling is the size of eQVzz/h, for the isotope's tabulated quadrupole moment Q (Stone, IAEA, INDC(NDS)-0833, 2021).", "Spin–orbit coupling is left out, which can move the gradients at and beside Te and I. In our tests it moved some heavy elements' by next to nothing, and Bi's in Bi₂Se₃ by over half.", "The gradients are those of the magnetic state, whose order, uneven filling of the orbitals or slight distortion can give a site a gradient or an asymmetry that the structure's symmetry forbids. Where it makes a site's atoms differ, the largest is given. An NQR line leaves out the hyperfine field of that order, which would split it.", "The remaining notes are on the crystal's structure and ground state.", "Without a U, r²SCAN+rVV10 can turn an insulating oxide or halide with moments into a metal.", "r²SCAN+rVV10 can give a metal moments that are too large, or that the real one lacks, and can choose the wrong order.", "r²SCAN's large moments on Mn made several metals' volumes over 5% too large in our tests."], "caution": "Some of these results are doubtful; see the notes after them.", "values": {"sites": {"Mn": {"Vzz_1e21_V_per_m2": 2.83, "asymmetry": 0.25, "isotope": "55Mn", "quadrupole_coupling_size_MHz": 22.6, "highest_NQR_line_MHz": 6.69}, "Te": {"Vzz_1e21_V_per_m2": -12.5, "asymmetry": 0.33}, "I": {"Vzz_1e21_V_per_m2": -30.4, "asymmetry": 0.07, "Vzz_axis": "along b", "isotope": "127I", "quadrupole_coupling_size_MHz": 506, "highest_NQR_line_MHz": 152}}}, "structure": {"origin_choice": 2, "cell": {"a": 3.9, "b": 5.719, "c": 8.055}, "sites": [["Mn", "2a", 0.25, 0.25, 0.1355], ["Te", "2b", 0.25, 0.75, 0.1071], ["I", "2b", 0.25, 0.75, 0.6245]], "relaxed_in": "r²SCAN+rVV10", "starting_structure": "a guess, made by putting other elements into a structure that a learned potential had relaxed, and scaling its cell"}, "ground_state": {"method": "r²SCAN+rVV10", "program": "dft", "energy_above_hull_meV_per_atom": 88, "magnetic_order": "ferromagnetic"}, "notes_on_the_results": {"notes": ["By Löwdin's projections, I's p orbital along the axis of Vzz holds 1.91 electrons, and the two across it 1.73 each on average. These counts move charge from anions to cations, so they compare only between sites with like neighbours, and to about 0.03 electron. In our tests an imbalance of under 0.2 electron followed the gradient poorly.", "At Mn and Te, a coarser mesh of k-points may change the gradient by up to a quarter, or by 0.04 × 10²¹ V/m² where it is small.", "The remaining notes are on the crystal's structure and ground state.", "The crystal's relaxation moved far from the starting structure."]}, "run_times": {"this_property": ["r²SCAN+rVV10 single point with electric field gradients, 2 runs (6 atoms, spin-polarised): 60 s (1,056 k-points) and 1.8 min (2,100 k-points) on 16 vCPUs (Intel Xeon).", "r²SCAN+rVV10 single point (6 atoms, 490 k-points, spin-polarised): 17 s on 16 vCPUs (AMD EPYC).", "Together these used 49 vCPU-minutes."]}}